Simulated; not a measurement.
{"formula": "TaIr3", "space_group": "Pm-3m", "property": "Seebeck coefficient against doping and temperature", "of": {"carriers": "electrons"}, "method": {"name": "Boltzmann equation at a constant relaxation time, on HSE06's bands with spin–orbit coupling, as our own script fitted them to its levels and r²SCAN's", "program": "The DFT code and BoltzTraP2 26.3.1", "known_error": "In our tests on five undoped semimetals at 300 K, it had the wrong sign in two, and missed the measured coefficients by 8 to 79 μV/K, while it gave another, Fe₂VAl, a false gap of about 1 eV. In later tests with the DFT code on ScAs and WSi₂, whose bands overlap by over 1 eV, it had the right signs, and missed their small coefficients by up to 7 μV/K. Our only test on a doped crystal whose bands overlap by over 0.1 eV in r²SCAN was Cu₃SbSe₄, which is really a semiconductor, and there it missed measured coefficients by up to 370 μV/K."}, "notes": ["Each mass is that of one parabolic band with as many electrons and the same conductivity or Seebeck coefficient. Those are of the electrons alone, and count the undoped crystal's own among them.", "While one sign of carrier conducts, the coefficient depends on how the relaxation time changes with energy, and not on its length. The second set of values has scattering in proportion to the density of states, which in doped crystals missed measurements by more, nearly always falling short, and sometimes had the wrong sign. Among undoped semimetals it had the measured sign in CoSi, NbP, NbAs, TaAs and ScAs, but on r²SCAN's bands not in Fe₂VAl.", "Doping only moves the Fermi level in the static crystal's bands, which is crude at 10²¹ per cm³. Phonon drag and polarons are left out, and whether the crystal can be so doped or so heated isn't calculated."], "caution": "Some of these results are doubtful; see the notes after them.", "structure": {"cell": {"a": 3.898}, "sites": [["Ta", "1a", 0, 0, 0], ["Ir", "3c", 0, 0.5, 0.5]], "relaxed_in": "r²SCAN", "starting_structure": "a measured one from the Crystallography Open Database"}, "values": {"seebeck_coefficient_microvolt_per_K": null}, "ground_state": {"method": "r²SCAN", "program": "dft", "energy_above_hull_meV_per_atom": 0, "magnetic_order": "none"}, "notes_on_the_results": {"notes": ["The fit to HSE06's levels misses by more than our check allows. So the figures are only a guide, and aren't counted as this crystal's values.", "The bands are r²SCAN's, corrected by a fit to HSE06's own levels at 82 k-points. Near the edges the fit misses a point that is left out of it by about 31 meV, on average.", "The bands have an overlap of 2.87 eV, against an overlap of 2.76 eV in r²SCAN with spin–orbit coupling. A narrow gap or an overlap can change much with the method, and these results with it.", "Within 0.3 eV of their bottom, the conduction bands have minima at M (3 valleys). Near the valence band's top the fit misses one of HSE06's own levels by 28 meV. Valleys with a barrier of under 15 meV between them count as one.", "BoltzTraP2 interpolated the bands from 711 k-points that symmetry leaves distinct, and misses further points in and around the overlap by about 6 meV.", "If the real crystal has a gap, even HSE06 may leave it too narrow or closed, since the structure was relaxed without one, which can move the bonds that set it.", "The undoped crystal's own electrons and holes change the coefficient by 10 μV/K or more up to 10²¹ per cm³ at 300 K, up to 10²¹ at 600 K and up to 10²¹ at 900 K, and the second set's often at heavier doping and lower temperature too. Those values hang on the overlap, and on giving electrons and holes the same relaxation time.", "The undoped values hang on the overlap, and the coefficient above all on the assumption that electrons and holes have the same relaxation time.", "The highest power factor is sought among the dopings of 10¹⁷ to 10²¹ per cm³ that give the coefficient the carriers' own sign, and leave the Fermi level within 0.5 eV of the overlap. At 600 and 900 K it is still rising at one of those limits. At 300, 600 and 900 K its coefficient is under 100 μV/K in size, so the carriers' own conduction of heat would leave a poor thermoelectric."]}, "run_times": {"this_property": ["r²SCAN+SOC single point with band energies, 5 runs (4 atoms, 864 k-points): from 7 s (bands at 4 k-points) to 13 s (bands at 40 k-points) on 4 vCPUs (AMD EPYC), summing to 46 s.", "r²SCAN+SOC single point with band energies, 5 runs (4 atoms, 864 k-points): from 7 s (bands at 129 k-points) to 10 s (bands at 121 k-points) on 16 vCPUs (AMD EPYC), summing to 44 s.", "Gaussian-process model of a hybrid's correction to the bands, 5 runs: 1 to 2 s each on 4 vCPUs (Intel Xeon), summing to 9 s.", "HSE06+SOC single point with band energies, 4 runs (4 atoms, 5×5×5 k-mesh, light settings): from 2.6 min to 3.1 min (both of those: bands at 17 k-points) on 16 vCPUs (AMD EPYC), summing to 12 min.", "BoltzTraP2, band interpolation and Boltzmann transport (4 atoms, 12 bands, 711 irreducible k-points): 35 s on 4 vCPUs (Intel Xeon).", "BoltzTraP2, band interpolation and search for valleys (4 atoms, 12 bands, 711 irreducible k-points): 29 s on 4 vCPUs (Intel Xeon).", "Together these used 3.5 vCPU-hours."]}}